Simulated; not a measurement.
{"formula": "GeS2", "space_group": "P2_1/c", "property": "point defect", "of": {"defect": "N on S's site", "site": ["S", "4e", 0.0731, 0.1691, 0.5998]}, "method": {"name": "r²SCAN+rVV10 supercell at one k-point, searched from several starting structures in PBEsol, corrected for its size, and set against HSE06's band edges", "program": "VASP 6.6.1, with our DFT code for the band edges and the permittivity, our DFT code for the search for higher spins, and pydefect 0.10.1 for the correction", "known_error": "Twenty-four acceptors' levels were 0.26 eV from measured ones on average, and mostly too deep; formation energies were 0.5 eV off for Schottky and Frenkel pairs, nearly all in halides, and a like calculation of neutral oxygen vacancies was 0.8 eV off."}, "notes": ["N₂ is taken as no richer than at 1000 K and 1 bar, and all else is at 0 K.", "The remaining notes are on the crystal's structure and ground state.", "A real form can lie above another if it is made at high pressure or temperature. DFT can also misrank two forms, as r²SCAN puts rutile above anatase, and hcp Co above bcc.", "The gap in r²SCAN+rVV10 is typically 20 to 30% too narrow, by our tests."], "caution": "Some of these results are doubtful; see the notes after them.", "structure": {"cell": {"a": 6.719, "b": 16.122, "c": 11.445, "beta": 90.79}, "sites": [["Ge", "4e", 0.1576, 0.1527, 0.279], ["Ge", "4e", 0.1734, 0.6925, 0.7761], ["Ge", "4e", 0.329, 0.1516, 0.7208], ["Ge", "4e", 0.3399, 0.5026, 0.7045], ["S", "4e", 0.0731, 0.1691, 0.5998], ["S", "4e", 0.1686, 0.6772, 0.2133], ["S", "4e", 0.1763, 0.6091, 0.622], ["S", "4e", 0.2213, 0.0364, 0.3779], ["S", "4e", 0.2727, 0.1129, 0.1053], ["S", "4e", 0.3293, 0.2442, 0.8633], ["S", "4e", 0.3332, 0.0257, 0.8006], ["S", "4e", 0.4202, 0.6677, 0.9019]], "relaxed_in": "r²SCAN+rVV10", "starting_structure": "a measured one from the Crystallography Open Database"}, "values": {"host_band_gap_eV": 3.47, "stable_charges": null, "transition_levels": [{"charges": "+3/+1", "above_valence_band_eV": null, "below_conduction_band_eV": null}, {"charges": "+1/0", "above_valence_band_eV": null, "below_conduction_band_eV": null}, {"charges": "0/-1", "above_valence_band_eV": 1.36, "below_conduction_band_eV": 2.11}], "formation_energy_with_fermi_level_at_valence_band_top_eV": {"+3": null, "+2": null, "+1": null, "0": 2.91, "-1": 4.27}, "formation_energy_with_fermi_level_in_mid_gap_eV": 2.53, "growth_for_these_energies": {"favours_the_defect": "most", "chemical_potentials_from_elements_at_0_K_eV": {"N": -1.03, "S": -0.59}, "in_equilibrium_with": ["elemental Ge", "N₂ gas at 1000 K and 1 bar"]}, "unpaired_electrons": {"+3": null, "+1": null, "0": 1, "-1": 0}, "capture_of_a_carrier": {"charge_before": 0, "captures": "electron", "zero_phonon_line_eV": 2.11, "relaxation_energy_eV": 0.55, "mean_phonon_energy_meV": 43, "huang_rhys_factor": null, "classical_barrier_to_nonradiative_capture_eV": null, "emission_peak_if_radiative_eV": 1.56, "emission_width_at_300_K_eV": 0.44}}, "ground_state": {"method": "r²SCAN+rVV10", "program": "our DFT code", "energy_above_hull_meV_per_atom": 8, "magnetic_order": "none"}, "notes_on_the_results": {"notes": ["Charges from +3 to −1 were calculated, in a supercell of 96 atoms whose images lie 13.2 Å apart. There, at one mean-value k-point, away from Γ, VASP relaxed 20 defect structures with PBEsol, and then, with r²SCAN+rVV10, the best at each charge that the defect held. A relaxation stops, often at its first step in the second functional, once it is predicted to gain under 4 meV more in the first or 8 meV in the second, and that gain is counted. One that runs out of steps may have up to 50 meV left. The size correction (after Kumagai and Oba) uses a static permittivity of 4.2 to 8.0 by axis. Of three sites it is on the one that is lowest at a charge of −1, by 0.20 and 0.71 eV in PBEsol. Its other charges were started only there, and on another site its levels may differ. Of the eight sites that S has, only three were calculated.", "Aligned by the mean electrostatic potential, HSE06's valence-band top lies 0.42 eV below r²SCAN+rVV10's, and its conduction-band bottom 0.30 eV above r²SCAN+rVV10's, whose gap is 2.75 eV with the supercell's settings. Unless it is said below, a deep level stays put while those edges move, so its depth changes by that edge's shift.", "At a charge of −1, it has 2 Ge at 1.80 Å, where S had 2 Ge at 2.22 Å, and lies 0.3 Å off the site. At a charge of 0, with one unpaired electron and 80% of the atoms' spin on one N, it has 2 Ge at 1.87 Å, where S had 2 Ge at 2.22 Å, and lies 0.4 Å off the site. At a charge of +3, it has 1 S at 1.63 Å and 2 Ge at 1.89 Å, where S had 2 Ge at 2.22 Å, and lies 1.1 Å off the site, and one S atom has moved 2.4 Å towards the defect's site.", "Where a closed shell's last filled and first empty orbitals lay close in energy and were at least partly localised, our DFT code relaxed it in r²SCAN+rVV10 both without spin and as a triplet. For the charge of +1, where they lay 0.36 eV apart, the triplet was then relaxed in VASP too, and there it lies 0.12 eV lower than the closed shell, and so takes its place. So the spin at +1 is unsure in r²SCAN+rVV10. No state with opposed spins and no net moment was sought.", "At a charge of 0 the defect can capture an electron from the conduction-band bottom, which frees 2.11 eV. The atoms then move, by 2.8 amu^½ Å in mass-weighted distance, and give 0.55 eV to phonons, so the emission peaks at 1.56 eV. Of that relaxation, 0.08 eV is the correction for the cell's size, mostly for the ions' polarisation beyond it. The motion and its forces are only those within the cell. By the forces that set off that motion, the phonons' mean energy is 43 meV. That makes the band 0.36 eV wide at half its height in the cold, and 0.44 eV at 300 K. The classical barrier to capture and the Huang–Rhys factor are too sensitive to the small forces that were left on the initial structure to be given. Any error in HSE06's gap passes into these energies. Stiff modes rule the phonons' mean energy, so a Huang–Rhys factor made from it would be a lower bound. The electron is taken from its band's edge, though by this method it first traps itself in this crystal, by perhaps 0.26 eV, which would lower the zero-phonon line by as much. In our tests in GaN, this method's emission peaks were 0.15 to 0.9 eV too low.", "The state at a charge of +1 came out unstable beside a stable one with an odd electron, from whose structure it wasn't started. So a lower form or spin of it may have been missed, and its energy and levels aren't settled.", "These numbers aren't settled, and are only for information. With the Fermi level at the valence-band top, the formation energy came out at 3.41 eV at a charge of +1.", "The size correction reaches 1.6 eV, so the energy at a charge of +3 is less sure. Its structure at a charge of +1 isn't described here, and may differ by bonds that are broken or made. Only the nearest neighbours are listed, so longer bonds may be left out. HSE06 often makes so wide a gap too narrow, by a few tenths of an eV or, in the widest, by over 2 eV, so levels may lie further from one edge or both than is given, and one just inside the true gap may be missed. The edges' error also passes into the formation energies of charged states, and of those with a shallow or localised carrier.", "At one or more charges, the potentials at the distant atoms, on which the correction for the supercell's size is aligned, disagree among themselves. So that correction is unusually uncertain there, and the values that it's likeliest to spoil aren't given.", "With two or more holes, this defect may have a lower structure than the search found, since the atoms around it can then bond or move in more ways than were tried. So the values that this is likeliest to change aren't given, and the others are for the structures that were found.", "The remaining notes are on the crystal's structure and ground state.", "The crystal lies 8 meV per atom above another structure of this formula, a measured one (COD 1528803) in space group I-42d, whose strongest bonds, judged by their lengths, form a three-dimensional network."]}, "run_times": {"this_property": ["Our DFT code, r²SCAN single point, 2 runs (48 atoms): 10 s (8 k-points) and 20 s (36 k-points) on 16 vCPUs (AMD EPYC).", "Our DFT code, r²SCAN single point with band energies, 3 runs (48 atoms): from 15 s (8 k-points, bands at 15 k-points) to 27 s (8 k-points, bands at 37 k-points) on 16 vCPUs (AMD EPYC), summing to 63 s.", "Our DFT code, HSE06 single point with band energies (48 atoms, 4 k-points, bands at 2 k-points): 3.3 min on 32 vCPUs (AMD EPYC).", "Our DFT code, r²SCAN DFPT Γ-point phonons, permittivity and Born charges with their ground state (48 atoms, 16 k-points, 16-point k-mesh for the density and further k-points of its own for the field's response): 8.4 min on 16 vCPUs (AMD EPYC).", "pydefect, finite-size charge corrections, 25 runs: 2 to 4 s each on 4 vCPUs, summing to 58 s.", "Our DFT code, r²SCAN+rVV10 relaxation of a supercell's atoms, to compare its spins (96 atoms, 1 k-point, 5 steps): 4.0 min on 4 vCPUs (Intel Xeon).", "Our DFT code, r²SCAN+rVV10 relaxation of a supercell's atoms, to compare its spins (96 atoms, 1 k-point, spin-polarised, 7 steps): 4.8 min on 16 vCPUs (Intel Xeon).", "Its runs, timed or not, include those on the perfect crystal, and any on an element, but not those behind its hull of competing phases."]}}